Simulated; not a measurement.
{"formula": "ScSbSe3", "space_group": "P2_1/m", "property": "infrared spectrum", "method": {"name": "r²SCAN+rVV10, from the harmonic vibrations at Γ and the Born charges, with the response to a field in r²SCAN", "program": "dft", "known_error": "In our tests of r²SCAN on 200 measured infrared and Raman lines of 41 crystals, half of the frequencies were within 1.6% and nine in ten within 7%, soft ones worst, but no intensity was compared with a measurement."}, "notes": ["By symmetry, the optical modes are 10Ag + 5Bg, seen in Raman spectra alone; and 4Au + 8Bu, seen in infrared spectra alone.", "Only a few kinds of bond are examined in naming a mode's motion, so it may also stretch others.", "The lines are at their harmonic, transverse frequencies. Stability away from Γ wasn't calculated. Intensities are areas, averaged over directions and for a mole of the formula as it's written. A relative one has the largest as 100, and is null where symmetry forbids the line. Brackets give the direction of the field that is absorbed. Only the main shares of the kinetic energy are given.", "The values leave out spin–orbit coupling.", "The remaining notes are on the crystal's structure and ground state.", "Without spin–orbit coupling, a narrow gap in r²SCAN+rVV10 of a compound of Sb, Te, Hg or Tl can be too wide as well as too narrow."], "caution": "Some of these results are doubtful; see the notes after them.", "values": {"infrared_active_lines": 12, "strongest_line_cm-1": 189, "its_intensity_km_per_mol": 594, "total_intensity_km_per_mol": 1955, "highest_polar_longitudinal_frequency_cm-1": 285, "lines": [{"frequency_cm-1": 52, "symmetry": "Bg", "relative_intensity": null, "raman_active": true, "kinetic_energy": "Sb 65%, Se 34%"}, {"frequency_cm-1": 61, "symmetry": "Ag", "relative_intensity": null, "raman_active": true, "kinetic_energy": "Se 47%, Sb 45%"}, {"frequency_cm-1": 63, "symmetry": "Ag", "relative_intensity": null, "raman_active": true, "kinetic_energy": "Sb 57%, Se 39%"}, {"frequency_cm-1": 77, "symmetry": "Au (∥ b)", "relative_intensity": 8, "raman_active": false, "kinetic_energy": "Se 47%, Sb 41%"}, {"frequency_cm-1": 77, "symmetry": "Bg", "relative_intensity": null, "raman_active": true, "kinetic_energy": "Se 75%, Sc 20%"}, {"frequency_cm-1": 84, "symmetry": "Bu (⊥ b)", "relative_intensity": 2, "raman_active": false, "kinetic_energy": "Se 43%, Sb 37%, Sc 20%", "motion": "stretches Sb–Se"}, {"frequency_cm-1": 94, "symmetry": "Ag", "relative_intensity": null, "raman_active": true, "kinetic_energy": "Se 82%"}, {"frequency_cm-1": 108, "symmetry": "Bu (⊥ b)", "relative_intensity": 17, "raman_active": false, "kinetic_energy": "Se 72%, Sb 26%"}, {"frequency_cm-1": 109, "symmetry": "Ag", "relative_intensity": null, "raman_active": true, "kinetic_energy": "Se 80%"}, {"frequency_cm-1": 117, "symmetry": "Au (∥ b)", "relative_intensity": 16, "raman_active": false, "kinetic_energy": "Se 94%"}, {"frequency_cm-1": 130, "symmetry": "Bu (⊥ b)", "relative_intensity": 0, "raman_active": false, "kinetic_energy": "Se 96%"}, {"frequency_cm-1": 130, "symmetry": "Bg", "relative_intensity": null, "raman_active": true, "kinetic_energy": "Se 90%", "motion": "stretches Sb–Se"}, {"frequency_cm-1": 137, "symmetry": "Ag", "relative_intensity": null, "raman_active": true, "kinetic_energy": "Se 92%", "motion": "stretches Sb–Se"}, {"frequency_cm-1": 146, "symmetry": "Bg", "relative_intensity": null, "raman_active": true, "kinetic_energy": "Se 75%, Sb 18%", "motion": "stretches Sb–Se"}, {"frequency_cm-1": 150, "symmetry": "Au (∥ b)", "relative_intensity": 33, "raman_active": false, "kinetic_energy": "Se 77%, Sb 23%", "motion": "stretches Sb–Se"}, {"frequency_cm-1": 161, "symmetry": "Bu (⊥ b)", "relative_intensity": 0, "raman_active": false, "kinetic_energy": "Se 96%"}, {"frequency_cm-1": 164, "symmetry": "Ag", "relative_intensity": null, "raman_active": true, "kinetic_energy": "Se 78%", "motion": "stretches Sb–Se"}, {"frequency_cm-1": 175, "symmetry": "Ag", "relative_intensity": null, "raman_active": true, "kinetic_energy": "Se 82%", "motion": "stretches Sb–Se"}, {"frequency_cm-1": 176, "symmetry": "Bu (⊥ b)", "relative_intensity": 82, "raman_active": false, "kinetic_energy": "Se 61%, Sb 29%", "motion": "stretches Sb–Se"}, {"frequency_cm-1": 184, "symmetry": "Ag", "relative_intensity": null, "raman_active": true, "kinetic_energy": "Se 46%, Sc 39%", "motion": "stretches Sc–Se and Sb–Se"}, {"frequency_cm-1": 187, "symmetry": "Bg", "relative_intensity": null, "raman_active": true, "kinetic_energy": "Sc 71%, Se 27%", "motion": "stretches Sc–Se"}, {"frequency_cm-1": 189, "symmetry": "Au (∥ b)", "relative_intensity": 100, "raman_active": false, "kinetic_energy": "Sc 77%, Se 23%", "motion": "stretches Sc–Se"}, {"frequency_cm-1": 193, "symmetry": "Bu (⊥ b)", "relative_intensity": 19, "raman_active": false, "kinetic_energy": "Se 66%, Sb 18%, Sc 16%", "motion": "stretches Sb–Se and Sc–Se"}, {"frequency_cm-1": 222, "symmetry": "Ag", "relative_intensity": null, "raman_active": true, "kinetic_energy": "Sc 40%, Se 33%, Sb 28%", "motion": "stretches Sb–Se and Sc–Se"}, {"frequency_cm-1": 239, "symmetry": "Bu (⊥ b)", "relative_intensity": 25, "raman_active": false, "kinetic_energy": "Sc 51%, Se 31%, Sb 18%", "motion": "stretches Sc–Se"}, {"frequency_cm-1": 263, "symmetry": "Ag", "relative_intensity": null, "raman_active": true, "kinetic_energy": "Sc 66%, Se 22%", "motion": "stretches Sc–Se"}, {"frequency_cm-1": 268, "symmetry": "Bu (⊥ b)", "relative_intensity": 28, "raman_active": false, "kinetic_energy": "Sc 74%, Se 17%", "motion": "stretches Sc–Se"}]}, "structure": {"cell": {"a": 7.007, "b": 3.888, "c": 9.657, "beta": 89.94}, "sites": [["Sc", "2e", 0.0688, 0.25, 0.326], ["Sb", "2e", 0.4195, 0.25, 0.7017], ["Se", "2e", 0.0876, 0.25, 0.8323], ["Se", "2e", 0.397, 0.25, 0.1587], ["Se", "2e", 0.7772, 0.25, 0.5095]], "relaxed_in": "r²SCAN+rVV10", "starting_structure": "a calculated one from the Alexandria database"}, "ground_state": {"method": "r²SCAN+rVV10", "program": "dft", "energy_above_hull_meV_per_atom": 27, "magnetic_order": "none"}, "notes_on_the_results": {"notes": ["The second strongest line, at 176 cm⁻¹, is 82% as strong as the strongest, so a small error could make them change places.", "The Born charges, as means over directions and each element's atoms, are 3.38 for Sc, 3.79 for Sb and −2.39 for Se. A line's dipole needn't follow from the mean Born charges, since their principal values run from 1.87 to 4.22 for Sc, from 1.71 to 4.88 for Sb and from −3.44 to −0.57 for Se."]}, "run_times": {"this_property": ["r²SCAN+rVV10 finite-difference Γ-point phonons with their ground state (10 atoms, 96 k-points): 2.3 min on 16 vCPUs (AMD EPYC).", "r²SCAN DFPT permittivity and Born charges with their ground state (10 atoms, 96 k-points, further k-points of its own for the field's response): 43 s on 16 vCPUs (AMD EPYC).", "Together these used 48 vCPU-minutes."]}}